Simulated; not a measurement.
{"formula": "IrGe2", "space_group": "Pnnm", "property": "plasma frequency and Fermi velocity", "method": {"name": "r²SCAN", "program": "The DFT code and BoltzTraP2 26.3.1", "known_error": "In our tests on 28 metals, its plasma frequencies missed the measured ones by 13% in the median and were mostly too high, most of all in the magnets Fe and FeSn, at 1.7 and 2.6 times the measured."}, "notes": ["BoltzTraP2 interpolated the bands from 828 irreducible k-points. The sums over the Fermi surface are at 300 K, without spin–orbit coupling. The plasma frequency is Drude's, unscreened. All electrons are taken to have one mean free path λ, which isn't calculated. Correlations that make electrons heavier are left out."], "values": {"plasma_frequency_eV": 5.03, "rms_fermi_velocity_1e5_m_per_s": 6.58, "resistivity_times_mean_free_path_1e-16_ohm_m2": 13.4, "lowest_plasma_frequency_eV": 3.75, "highest_plasma_frequency_eV": 6.77, "resistivity_times_mean_free_path_along_best_axis_1e-16_ohm_m2": 7.86, "resistivity_times_mean_free_path_along_worst_axis_1e-16_ohm_m2": 21.9}, "structure": {"cell": {"a": 5.866, "b": 6.041, "c": 2.902}, "sites": [["Ir", "2a", 0, 0, 0], ["Ge", "4g", 0.1779, 0.3785, 0]], "relaxed_in": "r²SCAN", "starting_structure": "a calculated one from the Alexandria database"}, "ground_state": {"method": "r²SCAN", "program": "dft", "energy_above_hull_meV_per_atom": 37, "magnetic_order": "none"}, "notes_on_the_results": {"notes": ["The plasma frequency is 6.77 eV along b, 3.98 along c and 3.75 along a, with a root mean square of 5.03. On their own k-mesh, these sums have 0.38 states per eV and atom at the Fermi level.", "The resistivity times λ is 7.86 × 10⁻¹⁶ Ω m² along b, 19.3 along c and 21.9 along a, with a harmonic mean of 13.4."]}, "run_times": {"this_property": ["r²SCAN single point with band energies (6 atoms, 440 k-points, bands at 138 k-points): 17 s on 4 vCPUs (AMD EPYC).", "r²SCAN single point with band energies, 4 runs (6 atoms, 440 k-points): from 7 s to 12 s (both of those: bands at 320 k-points) on 16 vCPUs (AMD EPYC), summing to 39 s.", "BoltzTraP2, band interpolation and Boltzmann transport, 3 runs (6 atoms, 4 bands): from 6 s (138 irreducible k-points) to 9 s (828 irreducible k-points) on 4 vCPUs (AMD EPYC), summing to 22 s.", "Together these used 13 vCPU-minutes."]}}